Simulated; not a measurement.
{"formula": "Ca3Al2As4", "space_group": "C2/c", "property": "point defect", "of": {"defect": "interstitial As"}, "method": {"name": "HSE06 supercell at one k-point, with the atoms held where r²SCAN left them after a search in PBEsol, and corrected for its size", "program": "VASP 6.6.1, with our DFT code for the band gap and the permittivities, and pydefect 0.10.1 for the correction", "known_error": "This sort of defect wasn't checked systematically, but donors' levels deeper than 0.1 eV were 0.3 eV from measured ones on average, and anion vacancies' 0.5 eV."}, "notes": ["Charges from +1 to −3 were calculated, in a supercell of 54 atoms whose images lie 10.1 Å apart. There, at one mean-value k-point, away from Γ, VASP relaxed 16 defect structures with PBEsol, and then, with r²SCAN, the best at each charge that the defect held. A relaxation stops, often at its first step in the second functional, once it is predicted to gain under 4 meV more in the first or 8 meV in the second, and that gain is counted. One that runs out of steps may have up to 50 meV left. The size correction (after Kumagai and Oba) uses a static permittivity of 14 to 24 by axis.", "Each charge's spin was chosen in PBEsol, at a k-point that splits degenerate levels, so a higher one may be the true one. Only its likeliest places were calculated, so a lower one may have been missed. Only the nearest neighbours are listed, so longer bonds may be left out.", "The remaining notes are on the crystal's structure and ground state.", "The gap in r²SCAN is typically 20 to 30% too narrow, by our tests."], "caution": "Some of these results are doubtful; see the notes after them.", "values": {"host_band_gap_eV": 1.73, "stable_charges": [1, 0, -1], "transition_levels": [{"charges": "+1/0", "above_valence_band_eV": 0.33, "below_conduction_band_eV": 1.4}, {"charges": "0/-1", "above_valence_band_eV": 0.43, "below_conduction_band_eV": 1.3}]}, "structure": {"cell": {"a": 12.982, "b": 10.108, "c": 6.636, "beta": 90.79}, "sites": [["Ca", "4e", 0, 0.0988, 0.25], ["Ca", "8f", 0.1214, 0.372, 0.9758], ["Al", "8f", 0.2038, 0.1241, 0.5891], ["As", "8f", 0.1115, 0.3294, 0.4763], ["As", "8f", 0.1544, 0.088, 0.9381]], "relaxed_in": "r²SCAN", "starting_structure": "a calculated one from the Materials Project"}, "ground_state": {"method": "r²SCAN", "program": "our DFT code", "energy_above_hull_meV_per_atom": 0, "magnetic_order": "none"}, "notes_on_the_results": {"notes": ["VASP then ran HSE06 on three of the defect's structures and on the perfect cell, with the atoms held. Those are the states that were stable in r²SCAN or might become so, and the hybrid hasn't tested any other charge. The valence-band top is the perfect cell's highest level, moved by r²SCAN's step from its k-point to the true top, and the gap of 1.7 eV is HSE06's by our DFT code.", "As the Fermi level rises through the gap, the defect's charge goes from +1 to 0, then −1. (+1/0) lies 0.33 eV above the valence-band top and 1.40 eV below the conduction-band bottom. (0/−1) lies 0.43 eV above the valence-band top and 1.30 eV below the conduction-band bottom.", "Counting from the valence-band top, the study from r²SCAN's energies, in the same gap, has (+1/0) at 0.26 eV; (0/−1) at 0.43 eV.", "At a charge of −1, it has 2 As at 2.66 Å and 5 Ca at 2.78 to 3.08 Å. At a charge of 0, with one unpaired electron and 72% of the atoms' spin on three As, it has 2 As at 2.56 to 2.59 Å and 5 Ca at 2.83 to 3.06 Å. At a charge of +1, it has 2 As at 2.47 to 2.52 Å and 1 Ca at 2.79 Å, and one Ca atom has moved 0.7 Å away from it.", "The charge 0 is stable by only 0.05 eV, which is within this method's error, so it may not be stable at all.", "Another form of this crystal is 4 meV per atom lower, so this one may be unstable to a distortion that this supercell can't hold."]}, "run_times": {"this_property": ["Our DFT code, r²SCAN single point (18 atoms, 24 k-points): 9 s on 4 vCPUs (AMD EPYC).", "Our DFT code, HSE06 single point with band energies (18 atoms, 36 k-points, bands at 1 k-point): 2.3 min on 32 vCPUs (AMD EPYC).", "Our DFT code, r²SCAN single point with band energies (18 atoms, 50 k-points, bands at 4 k-points): 15 s on 4 vCPUs (AMD EPYC).", "Our DFT code, r²SCAN DFPT Γ-point phonons, permittivity and Born charges with their ground state (18 atoms, 54 k-points, further k-points of its own for the field's response): 3.0 min on 16 vCPUs (AMD EPYC).", "pydefect, finite-size charge corrections, 20 runs: 2 to 3 s each on 4 vCPUs (Intel Xeon), summing to 41 s.", "Its runs, timed or not, include those on the perfect crystal, and the semilocal search for the defect's structures."]}}